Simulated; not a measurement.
{"formula": "Na2BaSi4", "space_group": "Ima2", "property": "Bader charges", "method": {"name": "r²SCAN, with Bader's analysis of the density", "program": "our DFT code", "known_error": "In our tests on over 100 crystals, our DFT code's and VASP's mean charges of an element differed by 0.01 e in the median, and by about 0.3 e at most, in perchlorates, where our DFT code's match a calculation with all the electrons."}, "notes": ["Sites are numbered by element in the order of the structure's list, and are given only where an element's atoms differ by 0.05 e or more.", "A Bader charge is not an oxidation state: in a salt it's usually smaller, and in an alloy it also counts how the atoms share the space.", "Our own script averages the atoms' charges, and gives any maximum of the density on a bond between two like atoms of a non-metal or metalloid to those atoms.", "The remaining notes are on the crystal's structure and ground state.", "The gap in r²SCAN is typically 20 to 30% too narrow, by our tests."], "values": {"mean_charges_e": {"Na": 0.82, "Ba": 1.32, "Si": -0.74}, "charges_of_unlike_sites_e": {"Si1": -0.69, "Si2": -0.84, "Si3": -0.74, "Si4": -0.74, "Si5": -0.73, "Si6": -0.73}, "mean_basin_volumes_Å3": {"Na": 10.9, "Ba": 28.9, "Si": 33.4}}, "structure": {"cell": {"a": 9.521, "b": 18.062, "c": 8.566}, "sites": [["Na", "4a", 0, 0, 0], ["Na", "4b", 0.25, 0.1243, 0.1659], ["Na", "8c", 0.0331, 0.226, 0.5021], ["Ba", "4a", 0, 0, 0.4995], ["Ba", "4b", 0.25, 0.6669, 0.3312], ["Si", "4b", 0.25, 0.0273, 0.7777], ["Si", "4b", 0.25, 0.1187, 0.5752], ["Si", "4b", 0.25, 0.5468, 0.7246], ["Si", "4b", 0.25, 0.635, 0.9376], ["Si", "8c", 0.1214, 0.6596, 0.7043], ["Si", "8c", 0.1222, 0.1405, 0.8106]], "relaxed_in": "r²SCAN", "starting_structure": "a measured one from the Crystallography Open Database"}, "ground_state": {"method": "r²SCAN", "program": "our DFT code", "energy_above_hull_meV_per_atom": 0, "magnetic_order": "none"}, "run_times": {"this_property": ["Our DFT code, r²SCAN single point with Bader charges (28 atoms, 48 k-points): 18 s on 16 vCPUs (AMD EPYC)."]}}